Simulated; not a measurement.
{"material": "amorphous SiO₂/largely crystalline HfO₂ with an oxide layer of 75% C and 25% La", "family": "dipole layers between amorphous silica and largely crystalline hafnia", "design": {"dopant": "La", "codopant": "C", "share": 75}, "added_cations_1e14_per_cm2": {"C": 5.44, "La": 1.81}, "method": "Learned potentials made this structure. NEP89 quenched the two films, and PET-MAD relaxed them, and then, with every mass set to 25 u, melted the middle of the stack at 5000 K, held it at 3200 K for 4.5 ps, cooled it to 1400 K in 9 ps and then to 100 K, and relaxed it. r²SCAN at 500 eV (PAW, Γ point, dipole correction) then relaxed it for up to 12 steps, towards 0.12 eV/Å. Atoms tagged 0 stayed where the potentials put them, and those tagged 2 moved as one body. The undoped stacks' and crystalline oxides' values were calculated beforehand in the DFT code, with the same PAW files. A threshold shift is the vacuum step of a blank, which is the same stack with a layer of HfO₂, less this stack's. In trials with C alone, no chain of bonds joined the silica to the hafnia in 12 of 16 cells. The shift of such a cell is that of two separate faces with the oxide between them, and not of a bonded gate stack. About half of the carbon was free CO₂.", "check_against_measurements": "This method missed its check: for six elements, differences between mean shifts were 0.32 V off, where 0.25 was allowed and predicting no change gives 0.44. That supports a large change's direction, and not its size. The other quantities are unchecked.", "limits": "There is no silicon channel, gate metal or fixed charge, and the layer was put at the interface by hand. The potentials have no explicit long-range electrostatics. PET-MAD's energies favour large dipoles more than r²SCAN's do, so it probably exaggerates differences between layers. The slab's free faces can set its gap. The melt's height is fixed by an assumed volume for each oxide, which the added thickness mostly repeats.", "note": "This is one small glass. Its step scatters from glass to glass by 0.6 to 1.2 V, depending on the layer, so only the mean of many is a prediction. A state's shares are as the DFT code divides it among the atoms, and another division would give other shares.", "zero_of_the_shifts": "The blank only adds HfO₂ to HfO₂, which should shift nothing, yet its vacuum step lies 0.26 ± 0.05 V from that of the stack with no layer, for an unknown cause. So the zero of these shifts is unsure by about that much, and those from the blank were mostly more negative than the measured ones.", "r2SCAN": {"vacuum_step_hafnia_less_silica_eV": 1.495, "slab_gap_eV": 1.764, "highest_filled_state_shares": {"O": 0.94, "Si": 0.0, "Hf": 0.06, "C": 0.0, "La": 0.0}, "lowest_empty_state_shares": {"O": 0.45, "Si": 0.07, "Hf": 0.0, "C": 0.48, "La": 0.0}, "threshold_shift_V": -3.335, "largest_force_left_eV_per_angstrom": 0.882, "dopants": {"C": {"effective_coordination_number": 2.31, "oxygen_bond_angstrom": 1.204, "share_of_its_oxygens_on_Si": 0.14, "share_of_its_oxygens_on_Hf": 0.21}, "La": {"effective_coordination_number": 5.64, "oxygen_bond_angstrom": 2.455, "share_of_its_oxygens_on_Si": 0.09, "share_of_its_oxygens_on_Hf": 0.73}}, "Si_O_Si_bridges": 46, "oxygens_on_one_Si": 4, "O_O_bonds": 0}, "structure_from_the_learned_potentials": {"cell_angstrom": [10.5, 10.5, 30.0], "elements": "O Si O Si O O Si Si O Si O Si O O O O Si O O O O Si Si O O O Si O O O O O Si O O O O Si O O O O Si O O Si Si Si O O O Si O O Si O O O O O O Si Si O O O O O Si Si Si Si O Hf O O Hf O O O Hf Hf O O O Hf O Hf O Hf O O Hf O O O O Hf O O O O O Hf Hf O O Hf Hf O O Hf Hf O Hf O O Hf O O O O O O O O Hf O Hf O Hf O O O O O O Hf O O O Hf Hf Hf O O C O O O O La O C C O C O O O La C O C O O O", "tags": "00111000011111000101011110011001010101110110101111110011011000000000001111222222211212111121222212111111212122222222212111122221112212121111211111111111111111111111111", "positions_angstrom": [[10.264, 2.8, 5.299], [2.263, 7.018, 6.844], [5.274, 4.358, 12.982], [6.925, 0.77, 12.153], [6.258, 7.086, 11.886], [3.798, 2.827, 8.089], [10.419, 5.594, 7.339], [8.931, 3.667, 5.808], [3.517, 6.931, 5.841], [4.928, 7.73, 11.257], [4.062, 0.084, 10.2], [3.37, 3.217, 9.562], [6.662, 6.085, 14.336], [5.431, 8.452, 9.917], [2.628, 7.058, 8.424], [5.298, 7.05, 7.665], [6.586, 6.3, 8.257], [8.432, 1.451, 12.072], [7.691, 7.498, 8.322], [8.727, 6.642, 10.544], [1.378, 5.684, 6.661], [9.725, 1.777, 11.188], [3.076, 9.888, 11.305], [9.224, 2.577, 9.855], [1.807, 9.071, 10.629], [4.754, 1.205, 6.147], [3.985, 2.627, 6.484], [6.71, 0.16, 10.616], [0.448, 2.463, 12.071], [5.816, 10.239, 8.118], [1.142, 0.468, 5.93], [3.999, 8.778, 12.097], [9.658, 3.0, 8.369], [2.395, 0.504, 12.237], [2.437, 2.69, 5.936], [3.139, 2.922, 12.618], [10.167, 6.987, 8.116], [7.295, 6.087, 11.088], [4.624, 3.425, 10.545], [6.802, 10.23, 13.329], [7.506, 3.908, 5.022], [3.852, 6.56, 10.82], [5.542, 10.059, 9.701], [3.308, 9.922, 7.24], [7.68, 4.948, 12.152], [5.055, 7.336, 6.077], [0.518, 9.72, 9.819], [9.058, 7.488, 9.185], [6.469, 5.66, 9.744], [5.75, 1.897, 12.27], [9.683, 8.823, 9.789], [4.71, 3.099, 12.153], [1.452, 8.335, 6.336], [1.031, 9.946, 8.336], [2.798, 6.174, 9.715], [2.281, 2.241, 10.237], [5.306, 8.948, 5.854], [2.617, 4.657, 9.397], [7.469, 1.444, 16.795], [5.923, 6.235, 5.212], [10.247, 4.506, 8.522], [1.723, 9.815, 6.914], [6.281, 4.722, 5.783], [6.855, 5.044, 7.272], [4.933, 3.802, 5.855], [8.547, 2.899, 7.191], [9.44, 5.187, 6.118], [0.447, 2.175, 7.784], [0.943, 2.064, 6.215], [4.836, 10.209, 6.812], [2.011, 2.043, 11.842], [6.797, 4.651, 13.493], [7.43, 3.532, 14.412], [9.51, 6.607, 20.831], [0.628, 6.382, 24.915], [0.623, 8.824, 24.976], [9.377, 2.436, 24.554], [2.374, 6.431, 22.956], [4.123, 6.381, 24.913], [2.375, 1.184, 22.972], [2.374, 7.677, 24.545], [3.863, 3.973, 19.549], [9.536, 5.581, 19.077], [9.374, 9.156, 23.163], [3.127, 8.853, 15.233], [5.877, 2.436, 24.554], [5.93, 7.813, 19.406], [5.983, 1.244, 20.829], [0.72, 0.321, 21.24], [2.264, 6.772, 20.707], [5.871, 6.435, 22.955], [4.028, 5.12, 21.292], [0.627, 5.018, 23.438], [2.375, 3.902, 23.157], [7.626, 8.824, 24.978], [0.625, 3.58, 24.973], [0.604, 7.769, 20.993], [9.374, 7.68, 24.546], [7.647, 10.485, 21.359], [4.125, 7.687, 21.241], [7.574, 5.665, 21.278], [4.253, 0.206, 17.16], [4.344, 2.45, 20.835], [9.385, 1.042, 20.839], [4.125, 10.27, 23.454], [2.693, 8.065, 19.185], [9.378, 6.432, 22.959], [0.5, 4.161, 19.289], [7.626, 10.272, 23.456], [5.876, 3.906, 23.159], [7.626, 1.138, 24.931], [2.375, 2.433, 24.554], [0.625, 10.27, 23.455], [9.379, 3.902, 23.155], [7.628, 5.018, 23.436], [0.628, 1.136, 24.931], [4.123, 8.822, 24.974], [8.532, 2.443, 18.236], [4.126, 1.136, 24.93], [5.848, 10.439, 19.313], [9.788, 2.811, 20.211], [0.609, 5.188, 21.257], [5.29, 1.65, 15.137], [5.876, 9.16, 23.167], [7.628, 3.581, 24.969], [5.876, 1.188, 22.972], [5.874, 7.678, 24.545], [8.492, 7.921, 19.716], [7.599, 9.45, 18.906], [9.026, 0.406, 18.953], [4.125, 5.018, 23.438], [2.374, 9.156, 23.163], [5.497, 7.231, 15.839], [9.376, 1.182, 22.973], [2.03, 2.862, 19.881], [7.623, 6.383, 24.909], [4.089, 10.397, 21.325], [2.524, 1.256, 20.862], [2.322, 5.282, 19.185], [7.439, 8.742, 17.139], [4.124, 3.579, 24.97], [6.371, 2.948, 15.997], [4.264, 9.013, 19.733], [5.686, 6.333, 20.833], [0.898, 7.17, 12.85], [1.261, 4.702, 14.208], [1.075, 6.784, 11.799], [7.468, 3.978, 17.523], [9.303, 8.78, 13.639], [3.161, 0.518, 19.007], [7.325, 2.317, 19.974], [7.423, 6.216, 18.002], [0.023, 0.491, 10.624], [10.019, 9.567, 14.1], [3.89, 1.038, 18.01], [5.492, 5.13, 19.181], [1.857, 4.377, 15.15], [2.46, 4.066, 16.087], [10.27, 3.211, 17.71], [1.237, 6.362, 10.702], [6.048, 10.079, 15.532], [5.822, 6.126, 15.395], [0.253, 10.344, 14.548], [2.314, 8.149, 15.67], [1.488, 7.435, 16.053], [4.199, 2.295, 18.022], [5.499, 5.003, 15.926]]}, "structure_after_r2SCAN": {"cell_angstrom": [10.5, 10.5, 30.0], "elements": "O Si O Si O O Si Si O Si O Si O O O O Si O O O O Si Si O O O Si O O O O O Si O O O O Si O O O O Si O O Si Si Si O O O Si O O Si O O O O O O Si Si O O O O O Si Si Si Si O Hf O O Hf O O O Hf Hf O O O Hf O Hf O Hf O O Hf O O O O Hf O O O O O Hf Hf O O Hf Hf O O Hf Hf O Hf O O Hf O O O O O O O O Hf O Hf O Hf O O O O O O Hf O O O Hf Hf Hf O O C O O O O La O C C O C O O O La C O C O O O", "tags": "00111000011111000101011110011001010101110110101111110011011000000000001111222222211212111121222212111111212122222222212111122221112212121111211111111111111111111111111", "positions_angstrom": [[10.264, 2.8, 5.299], [2.263, 7.018, 6.844], [5.253, 4.345, 12.928], [6.938, 0.741, 12.159], [6.256, 7.123, 11.869], [3.798, 2.827, 8.089], [10.419, 5.594, 7.339], [8.931, 3.667, 5.808], [3.517, 6.931, 5.841], [4.918, 7.744, 11.256], [4.042, 0.088, 10.185], [3.368, 3.205, 9.573], [6.462, 6.141, 14.342], [5.401, 8.461, 9.904], [2.628, 7.058, 8.424], [5.298, 7.05, 7.665], [6.586, 6.3, 8.257], [8.402, 1.5, 12.051], [7.691, 7.498, 8.322], [8.714, 6.616, 10.544], [1.378, 5.684, 6.661], [9.705, 1.785, 11.191], [3.06, 9.894, 11.297], [9.222, 2.582, 9.844], [1.793, 9.074, 10.62], [4.754, 1.205, 6.147], [3.985, 2.627, 6.484], [6.71, 0.165, 10.597], [0.434, 2.465, 12.06], [5.816, 10.239, 8.118], [1.142, 0.468, 5.93], [3.981, 8.789, 12.09], [9.658, 3.0, 8.369], [2.363, 0.498, 12.226], [2.437, 2.69, 5.936], [3.127, 2.904, 12.61], [10.167, 6.987, 8.116], [7.276, 6.076, 11.119], [4.625, 3.364, 10.546], [6.909, 10.138, 13.274], [7.506, 3.908, 5.022], [3.845, 6.57, 10.82], [5.531, 10.068, 9.706], [3.308, 9.922, 7.24], [7.637, 4.99, 12.233], [5.055, 7.336, 6.077], [0.505, 9.724, 9.821], [9.052, 7.471, 9.2], [6.472, 5.66, 9.743], [5.7, 1.805, 12.27], [9.69, 8.802, 9.791], [4.712, 3.051, 12.168], [1.452, 8.335, 6.336], [1.031, 9.946, 8.336], [2.781, 6.18, 9.732], [2.256, 2.242, 10.227], [5.306, 8.948, 5.854], [2.639, 4.661, 9.405], [7.53, 1.784, 16.979], [5.923, 6.235, 5.212], [10.247, 4.506, 8.522], [1.723, 9.815, 6.914], [6.281, 4.722, 5.783], [6.855, 5.044, 7.272], [4.933, 3.802, 5.855], [8.547, 2.899, 7.191], [9.44, 5.187, 6.118], [0.447, 2.175, 7.784], [0.943, 2.064, 6.215], [4.836, 10.209, 6.812], [1.993, 2.042, 11.84], [6.72, 4.684, 13.574], [7.343, 3.654, 14.566], [9.741, 7.181, 20.848], [0.854, 6.975, 24.918], [0.849, 9.416, 24.979], [9.603, 3.028, 24.557], [2.599, 7.024, 22.959], [4.349, 6.974, 24.916], [2.6, 1.776, 22.975], [2.6, 8.27, 24.548], [4.074, 4.601, 19.598], [9.764, 6.177, 19.062], [9.6, 9.749, 23.166], [3.681, 8.973, 15.333], [6.102, 3.028, 24.557], [6.178, 8.364, 19.41], [6.204, 1.817, 20.85], [0.956, 0.929, 21.236], [2.482, 7.361, 20.707], [6.097, 7.028, 22.958], [4.231, 5.707, 21.285], [0.853, 5.611, 23.441], [2.6, 4.494, 23.16], [7.851, 9.417, 24.981], [0.851, 4.173, 24.976], [0.835, 8.35, 20.998], [9.6, 8.272, 24.55], [7.893, 11.086, 21.354], [4.352, 8.271, 21.241], [7.797, 6.241, 21.27], [4.579, 0.374, 17.312], [4.558, 3.035, 20.809], [9.629, 1.64, 20.852], [4.351, 10.863, 23.457], [2.937, 8.617, 19.159], [9.603, 7.024, 22.962], [0.708, 4.726, 19.272], [7.852, 10.864, 23.46], [6.102, 4.499, 23.162], [7.852, 1.731, 24.934], [2.601, 3.026, 24.557], [0.851, 10.863, 23.458], [9.604, 4.494, 23.158], [7.854, 5.611, 23.439], [0.854, 1.729, 24.934], [4.349, 9.415, 24.978], [8.691, 3.006, 18.236], [4.352, 1.729, 24.933], [6.114, 10.978, 19.389], [9.977, 3.408, 20.184], [0.834, 5.757, 21.238], [5.468, 1.766, 15.113], [6.102, 9.753, 23.17], [7.854, 4.173, 24.972], [6.101, 1.78, 22.975], [6.1, 8.271, 24.548], [8.727, 8.526, 19.792], [7.867, 10.036, 18.952], [9.28, 0.991, 18.973], [4.35, 5.61, 23.44], [2.6, 9.749, 23.166], [5.833, 7.212, 16.181], [9.602, 1.775, 22.976], [2.27, 3.403, 19.771], [7.849, 6.976, 24.912], [4.307, 10.988, 21.32], [2.764, 1.842, 20.85], [2.534, 5.866, 19.175], [7.709, 9.204, 17.205], [4.35, 4.172, 24.973], [6.245, 3.117, 16.247], [4.503, 9.568, 19.72], [5.921, 6.921, 20.84], [0.751, 7.134, 12.83], [1.101, 4.627, 14.723], [1.0, 6.776, 11.782], [7.539, 4.435, 17.41], [9.05, 7.51, 15.321], [3.41, 1.064, 18.997], [7.513, 2.914, 19.964], [7.663, 6.745, 18.017], [-0.009, 0.5, 10.598], [9.634, 8.503, 15.509], [4.228, 1.371, 18.006], [5.72, 5.689, 19.2], [1.781, 4.236, 15.582], [2.504, 3.85, 16.402], [10.419, 3.822, 17.677], [1.224, 6.362, 10.683], [6.291, 10.306, 15.623], [5.819, 6.134, 15.527], [-0.247, 9.472, 15.638], [2.96, 8.15, 15.737], [2.228, 7.322, 16.077], [4.657, 2.589, 17.868], [5.249, 5.053, 15.889]]}, "run_times": ["melt and quench of 2 cells with the learned potential PET-MAD, 64 runs (167 atoms): 2,798 to 6,594 s each on 4 vCPUs (AMD EPYC, Intel Xeon).", "r²SCAN relaxation, 121 runs (167 atoms): 194 to 1,022 s each on 16 vCPUs (AMD EPYC, Intel Xeon).", "HSE06 single point, 4 runs (167 atoms): 457 to 934 s each on 16 vCPUs (AMD EPYC, Intel Xeon)."]}